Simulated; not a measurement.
{"formula": "Sr3Ga3SbSi2O14", "space_group": "P321", "property": "Mössbauer parameters", "of": {"nucleus": "121Sb"}, "method": {"name": "r²SCAN", "program": "dft", "known_error": "In our tests its isomer shifts missed 16 measured ones by 0.5 mm/s on average, and its quadrupole couplings missed 83 measured ones of various elements, three of them Sb's, by 10% in the median."}, "notes": ["The parameters are for atoms at rest. The coupling is eQVzz, for a tabulated quadrupole moment Q of −543 mb (Stone, IAEA, INDC(NDS)-0833, 2021).", "The isomer shift is against InSb, from the density at the nucleus by a straight line that is fitted to measured shifts. In our tests that line put InSb itself at +0.47 mm/s, and not at zero. How well it ranks similar crystals hasn't been tested.", "Spin–orbit coupling is left out, which can move the gradients at and beside Sb. In our tests it moved some heavy elements' by next to nothing, and Bi's in Bi₂Se₃ by over half.", "The remaining notes are on the crystal's structure and ground state.", "The gap in r²SCAN is typically 20 to 30% too narrow, by our tests."], "values": {"sites": {"Sb": {"isomer_shift_mm_per_s": 8.39, "quadrupole_coupling_mm_per_s": 1.63, "Vzz_1e21_V_per_m2": -3.71, "asymmetry": 0, "Vzz_axis": "along c"}}}, "structure": {"cell": {"a": 8.285, "c": 5.09}, "sites": [["Sr", "3e", 0.4324, 0, 0], ["Ga", "3f", 0.7493, 0, 0.5], ["Sb", "1a", 0, 0, 0], ["Si", "2d", "1/3", "2/3", 0.4674], ["O", "2d", "1/3", "2/3", 0.7812], ["O", "6g", 0.0939, 0.2223, 0.771], ["O", "6g", 0.1681, 0.6953, 0.3347]], "relaxed_in": "r²SCAN", "starting_structure": "a calculated one from the Materials Cloud three-dimensional crystals database, as copied in the data set Massive Atomic Diversity"}, "ground_state": {"method": "r²SCAN", "program": "dft", "energy_above_hull_meV_per_atom": 0, "magnetic_order": "none"}, "notes_on_the_results": {"notes": ["By Löwdin's projections, Sb's valence shell holds 0.94 s and 1.74 p electrons, of which the p orbital along the axis of Vzz holds 0.59 electrons, and the two across it 0.57 each on average. These counts move charge from anions to cations, so they compare only between sites with like neighbours, and to about 0.03 electron. So small an imbalance says little about the gradient. In a few test crystals an s electron was worth about −19 mm/s of shift, and a p electron +1."]}, "run_times": {"this_property": ["r²SCAN single point with electric field gradients (23 atoms, 180 k-points): 22 s on 4 vCPUs (AMD EPYC).", "r²SCAN single point (23 atoms, 180 k-points): 29 s on 4 vCPUs (AMD EPYC).", "Together these used 3.4 vCPU-minutes."]}}